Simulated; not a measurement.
{"formula": "FeSe2", "space_group": "Pa-3", "property": "surface energy and band edges", "of": {"face": "(1 1 0)", "termination": "half a plane of Se, with FeSe at 1.04 Å and Se at 2.06 Å beneath it as cut"}, "method": {"name": "r²SCAN on a slab, with HSE06 for the band edges that are marked so", "program": "dft", "known_error": "In our tests on ten faces, ionisation energies were on average 0.4 eV off in HSE06 and 0.8 in r²SCAN, and up to 1.1 and 1.7 too low (MgO), and seven faces' affinities 0.3 and 0.4 eV off on average, and up to 0.9 and 1.2; the surface energy is untested."}, "notes": ["The slab has no spin, so any moment that Fe would take up at the face is left out.", "The band edges given are the crystal's own.", "Broken Se–Se bonds may be left dangling, and a face that rebonds can have a far lower energy and other band edges.", "The surface stress is rough: in our test on one face of a metal, it went from 0.8 to 1.9 N/m with the mesh and the thickness.", "The cut leaves half of one plane on each side, and a face that ends in a whole plane can have very different values.", "The cut breaks 12.7 Fe–Se (2.40 Å) and 4.2 Se–Se (2.45 Å) bonds per nm², for the two new faces together.", "The slab is bare and stoichiometric. A learned potential (PET-OMat) chose its cut and starting positions, from which r²SCAN relaxed it, with its middle held. A reconstruction may have been missed.", "The remaining notes are on the crystal's structure and ground state.", "A real form can lie above another if it is made at high pressure or temperature. DFT can also misrank two forms, as r²SCAN puts rutile above anatase, and hcp Co above bcc."], "caution": "Some of these results are doubtful; see the notes after them.", "values": {"surface_energy_J_per_m2": 1.25, "ionisation_energy_eV": 5.4, "electron_affinity_eV": 4.94, "ionisation_energy_hse06_eV": 6.05, "electron_affinity_hse06_eV": 4.46, "work_function_eV": 5.09, "gap_at_face_eV": 0.0, "tensile_surface_stress_averaged_over_directions_N_per_m": 0.3, "outer_atoms_move_out_from_slab_middle_A": {"Se": -0.1}}, "structure": {"cell": {"a": 5.771}, "sites": [["Fe", "4a", 0, 0, 0], ["Se", "8c", 0.3775, 0.3775, 0.3775]], "relaxed_in": "r²SCAN", "starting_structure": "a calculated one from the Materials Project", "slab": {"atoms": 60, "thickness_A": 20.4, "surface_cell": {"a": 5.77, "b": 8.16, "gamma": 90.0}}}, "ground_state": {"method": "r²SCAN", "program": "dft", "energy_above_hull_meV_per_atom": 52, "magnetic_order": "none"}, "notes_on_the_results": {"notes": ["The face has states of its own at the Fermi level. Moments or a larger reconstruction could open a gap and lower the energy.", "The band edges in HSE06 rest on its gap for the crystal, of 1.58 eV. If this gap lies between the filled and the empty d levels of Fe, HSE06 may overstate it, since in pyrite it sets such levels over 1 eV farther apart than GW does (Zhang and Jiang, 2021, Front. Chem. 9, 747972).", "HSE06 was run on a mesh that is coarse for a slab with no gap, so its band edges are less sure.", "The remaining notes are on the crystal's structure and ground state.", "Another structure of this formula, a measured one (COD 9017436) in space group Pnnm, lies 31 meV per atom below the crystal.", "In r²SCAN, a gap as narrow as this crystal's is often half the real one, or less."]}, "run_times": {"this_property": ["The learned potential PET-OMat, first guess at the structure, which DFT may not use (12 atoms): 10 s on 4 vCPUs (Intel Xeon).", "The learned potential PET-OMat, screening and relaxations of candidate slabs, 4 runs (at most 128 atoms): from 56 s (1 face) to 4.8 min (8 faces) on 16 vCPUs (AMD EPYC), summing to 8.4 min.", "r²SCAN relaxation in a fixed cell, 2 runs (cell with vacuum): 50 s (24 atoms, 16 k-points, 4 steps) and 2.2 min (36 atoms, 12 k-points, 6 steps) on 4 vCPUs (Intel Xeon 6975P-C).", "r²SCAN relaxation in a fixed cell, 4 runs (cell with vacuum): from 31 s (36 atoms, 16 k-points, 3 steps) to 4.1 min (60 atoms, 35 k-points, 5 steps) on 16 vCPUs (Intel Xeon), summing to 8.8 min.", "r²SCAN relaxation in a fixed cell (36 atoms, 35 k-points, cell with vacuum, 5 steps): 5 s on one H100 GPU.", "r²SCAN single point, 5 runs: from 12 s (12 atoms, 150 k-points) to 59 s (12 atoms, 1,120 k-points) on 4 vCPUs, summing to 2.8 min.", "r²SCAN single point, 8 runs (cell with vacuum): from 19 s (48 atoms, 4 k-points) to 3.6 min (60 atoms, 70 k-points) on 16 vCPUs, summing to 12 min.", "r²SCAN single point with band energies, 3 runs (cell with vacuum): from 2.2 min (36 atoms, 25 k-points, bands at 28 k-points) to 7.8 min (60 atoms, 70 k-points, bands at 22 k-points) on 16 vCPUs (Intel Xeon), summing to 16 min.", "r²SCAN single point with band energies (12 atoms, 5×5×5 k-mesh, bands at 1 k-point): 6 s on 4 vCPUs (Intel Xeon).", "HSE06 single point with band energies (12 atoms, 5×5×5 k-mesh, bands at 1 k-point): 33 s on 16 vCPUs (Intel Xeon).", "HSE06 single point, 3 runs (cell with vacuum): from 1.7 min (24 atoms, 9 k-points) to 6.9 min (36 atoms, 12 k-points) on 16 vCPUs (Intel Xeon), summing to 12 min.", "Together these used 16 vCPU-hours and 5 s of an H100.", "These runs were for 3 cuts of its faces together."]}}